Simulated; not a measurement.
{"formula": "NbCoPt2", "space_group": "P4/mmm", "property": "relaxed structure and formation energy", "method": {"name": "r²SCAN", "program": "dft", "known_error": "On magnetic metals in our tests, it missed measured formation enthalpies by 0.08 eV per atom and volumes by 2% on average. Its competing phases and elements may have used any of our builds. Put on one zero, their energies agreed within 0.13 meV per atom in nine of ten, but about one magnetic run in fifty ended in another state."}, "notes": ["A learned potential took the relaxation's first steps, and DFT finished it. No distortion of lower symmetry was looked for, except any that an order of spins or orbitals brings, so the crystal may be unstable against one.", "The values with spin–orbit coupling rest on a further run, with no atom moved and the spins started along c. All the others leave it out.", "The hull is built from a list of measured and predicted phases of these elements, in the same method. Most of those were relaxed by a learned potential and then loosely by DFT, which in a few left the potential's cell as it was.", "In our tests the cohesive energies of 22 transition metals missed by 0.4 eV per atom on average, and a compound carries its elements' errors in proportion.", "The states at the Fermi level are averaged over about 0.1 eV.", "The formation energy is relative to bcc Nb, ferromagnetic fcc Co (lower in r²SCAN than its usual form) and fcc Pt.", "Our list of phases has no other structure of this formula, so none was compared.", "r²SCAN puts the magnetic metals Cr, Fe and Co too low in energy beside many of their compounds, so one that has been made can seem unstable, most of all where that element is among its competing phases. In our tests, the formation energies of CoSb, Co₂P, Zr₂Co, HfCo₂, FeGe, FeSi and Cr₃Si lay about 0.1 to 0.2 eV per atom above measured ones, but those of Pt's alloys with Cr or Fe (CrPt₃, FePt, FePt₃ and Fe₃Pt) lay about as far below.", "r²SCAN can give a metal moments that are too large, or that the real one lacks, and can choose the wrong order."], "structure": {"cell": {"a": 3.857, "c": 3.935}, "sites": [["Nb", "1a", 0, 0, 0], ["Co", "1c", 0.5, 0.5, 0], ["Pt", "2e", 0, 0.5, 0.5]], "relaxed_in": "r²SCAN", "before_relaxation": {"source": "a calculated one from the Alexandria database", "space_group": "P4/mmm", "cell": {"a": 3.86, "c": 3.97}, "sites": [["Nb", "1a", 0, 0, 0], ["Co", "1c", 0.5, 0.5, 0], ["Pt", "2e", 0, 0.5, 0.5]]}}, "values": {"formation_energy_eV_per_atom": -0.467, "energy_above_hull_meV_per_atom": 111, "cohesive_energy_eV_per_atom": 6.1, "band_gap_eV": 0.0, "states_at_fermi_level_per_eV_per_atom": 0.5, "unenhanced_sommerfeld_coefficient_mJ_per_K2_per_mol_of_atoms": 1.18, "density_g_per_cm3": 15.38, "volume_Å3_per_atom": 14.63, "magnetic_order": "antiferromagnetic", "kind_of_order_is_decided_in_this_method": true, "net_moment_μB_per_formula_unit": 0.0, "formation_energy_with_spin_orbit_eV_per_atom": -0.462, "band_gap_with_spin_orbit_eV": 0.0, "states_at_fermi_level_with_spin_orbit_per_eV_per_atom": 0.5, "dimensions_of_bonding": 3, "is_polar": false, "nearest_neighbours_Å": {"Nb–Co": 2.73, "Pt–Pt": 2.73}, "neighbours": {"Nb": "4 Co at 2.73 Å and 8 Pt at 2.75 Å [cuboctahedron]", "Co": "4 Nb at 2.73 Å and 8 Pt at 2.75 Å [cuboctahedron]", "Pt": "4 Pt at 2.73 Å, 4 Nb at 2.75 Å and 4 Co at 2.75 Å [cuboctahedron]"}, "shortest_distances_of_other_pairs_Å": {"Nb–Nb": 3.86, "Co–Co": 3.86}, "lowest_mixture_of_other_formulas": [{"formula": "NbPt2", "space_group": "Immm", "share_of_atoms": 0.75, "formation_energy_eV_per_atom": -0.77, "structure_is_from": "the Materials Project"}, {"formula": "Co", "share_of_atoms": 0.25}], "energy_above_that_mixture_meV_per_atom": 111}, "run_times": {"relaxation_and_ground_state": ["The learned potential PET-OMat, first guess at the structure, which DFT may not use (4 atoms): 8 s on 4 vCPUs (AMD EPYC).", "r²SCAN single point, 13 runs: from 6 s (4 atoms, 150 k-points, spin-polarised) to 35 s (8 atoms, 9×9×9 k-mesh, spin-polarised) on 4 vCPUs (Intel Xeon), summing to 3.3 min.", "r²SCAN relaxation, 3 runs (4 atoms, 600 k-points, spin-polarised): from 18 s to 23 s (both of those: 5 steps) on 4 vCPUs (Intel Xeon), summing to 62 s.", "r²SCAN relaxation, 3 runs (spin-polarised, 5 steps): from 8 s (8 atoms, 7×7×7 k-mesh) to 31 s (4 atoms, 3,456 k-points) on 16 vCPUs, summing to 64 s.", "r²SCAN single point with band energies (8 atoms, 9×9×9 k-mesh, bands at 163 k-points, spin-polarised): 27 s on 16 vCPUs (Intel Xeon).", "r²SCAN single point with density of states (8 atoms, 6×6×6 k-mesh, 12×12×12 k-mesh for the density of states, spin-polarised): 16 s on 16 vCPUs (Intel Xeon).", "r²SCAN+SOC single point with density of states (8 atoms, 6×6×6 k-mesh, 12×12×12 k-mesh for the density of states): 37 s on 16 vCPUs (Intel Xeon).", "Together these used 56 vCPU-minutes."]}}